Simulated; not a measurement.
{"formula": "Ti3Pt4Al", "space_group": "Pmma", "property": "Bader charges", "method": {"name": "r²SCAN, with Bader's analysis of the density", "program": "our DFT code", "known_error": "In our tests on over 100 crystals, our DFT code's and VASP's mean charges of an element differed by 0.01 e in the median, and by about 0.3 e at most, in perchlorates, where our DFT code's match a calculation with all the electrons."}, "notes": ["Sites are numbered by element in the order of the structure's list, and are given only where an element's atoms differ by 0.05 e or more.", "A Bader charge is not an oxidation state: in a salt it's usually smaller, and in an alloy it also counts how the atoms share the space.", "Our own script averages the atoms' charges, and gives any maximum of the density on a bond between two like atoms of a non-metal or metalloid to those atoms.", "Electrons between the atoms, as in an electride, count as an atom's unless the density has a maximum there.", "The values leave out spin–orbit coupling.", "The remaining notes are on the crystal's structure and ground state.", "r²SCAN can give a metal moments that are too large, or that the real one lacks, and can choose the wrong order."], "structure": {"cell": {"a": 9.112, "b": 5.589, "c": 4.78}, "sites": [["Ti", "2a", 0, 0, 0], ["Ti", "2e", 0.25, 0, 0.3859], ["Ti", "2f", 0.25, 0.5, 0.3854], ["Pt", "4h", 0, 0.2513, 0.5], ["Pt", "4k", 0.25, 0.2516, 0.8794], ["Al", "2b", 0, 0.5, 0]], "relaxed_in": "r²SCAN", "starting_structure": "a calculated one from the Alexandria database"}, "values": {"mean_charges_e": {"Ti": 1.46, "Pt": -1.56, "Al": 1.85}, "charges_of_unlike_sites_e": {"Ti1": 1.5, "Ti2": 1.41, "Ti3": 1.46}, "mean_basin_volumes_Å3": {"Ti": 9.6, "Pt": 21.6, "Al": 6.5}}, "ground_state": {"method": "r²SCAN", "program": "our DFT code", "energy_above_hull_meV_per_atom": 46, "magnetic_order": "antiferromagnetic"}, "run_times": {"this_property": ["Our DFT code, r²SCAN single point with Bader charges (32 atoms, 192 k-points, spin-polarised): 56 s on 16 vCPUs (AMD EPYC)."]}}